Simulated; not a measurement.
{"formula": "Sr4AlRuO8", "space_group": "Cmmm", "property": "Bader charges", "method": {"name": "r²SCAN, with Bader's analysis of the density", "program": "our DFT code", "known_error": "In our tests on over 100 crystals, our DFT code's and VASP's mean charges of an element differed by 0.01 e in the median, and by about 0.3 e at most, in perchlorates, where our DFT code's match a calculation with all the electrons."}, "notes": ["Sites are numbered by element in the order of the structure's list, and are given only where an element's atoms differ by 0.05 e or more.", "A Bader charge is not an oxidation state: in a salt it's usually smaller, and in an alloy it also counts how the atoms share the space.", "Our own script averages the atoms' charges, and gives any maximum of the density on a bond between two like atoms of a non-metal or metalloid to those atoms.", "The remaining notes are on the crystal's structure and ground state.", "r²SCAN can choose the wrong magnetic order, or give one to a crystal that really has none."], "caution": "The crystal's structure or ground state is in some doubt; see the notes after the results.", "values": {"mean_charges_e": {"Sr": 1.59, "Al": 2.59, "Ru": 2.07, "O": -1.38}, "charges_of_unlike_sites_e": {"O1": -1.56, "O2": -1.29, "O3": -1.33}, "mean_basin_volumes_Å3": {"Sr": 16.1, "Al": 3.2, "Ru": 9.4, "O": 13.5}}, "structure": {"cell": {"a": 5.434, "b": 12.527, "c": 5.431}, "sites": [["Sr", "4i", 0, 0.3528, 0], ["Sr", "4j", 0, 0.1435, 0.5], ["Al", "2a", 0, 0, 0], ["Ru", "2c", 0.5, 0, 0.5], ["O", "4i", 0, 0.1541, 0], ["O", "4j", 0, 0.3408, 0.5], ["O", "8o", 0.2486, 0, 0.249]], "relaxed_in": "r²SCAN", "starting_structure": "a calculated one, made by putting other elements into a structure from the Materials Project or the Crystallography Open Database and relaxing it with the learned potential PET-OMat"}, "ground_state": {"method": "r²SCAN", "program": "our DFT code", "energy_above_hull_meV_per_atom": 0, "magnetic_order": "antiferromagnetic"}, "notes_on_the_results": {"notes": ["The remaining notes are on the crystal's structure and ground state.", "Without a U, the gap in r²SCAN of a compound with moments on an open d shell can be several times too narrow.", "The ground state leaves out spin–orbit coupling, which is strong on Ru, and can change or remove the moments, and with them the order and any gap."]}, "run_times": {"this_property": ["Our DFT code, r²SCAN single point with Bader charges (28 atoms, 120 k-points, spin-polarised): 38 s on 16 vCPUs (AMD EPYC)."]}}